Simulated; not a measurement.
{"formula": "InAlAs2", "space_group": "R3m", "property": "point defect", "of": {"defect": "Al on In's site"}, "method": {"name": "HSE06 supercell at one k-point, with the atoms held where r²SCAN+rVV10 left them after a search in PBEsol, and corrected for its size", "program": "VASP 6.6.1, with our DFT code for the band gap and the permittivities, and pydefect 0.10.1 for the correction", "known_error": "This sort of defect wasn't checked systematically, but donors' levels deeper than 0.1 eV were 0.3 eV from measured ones on average, and anion vacancies' 0.5 eV."}, "notes": ["Charges from +2 to −2 were calculated, in a supercell of 48 atoms whose images lie 11.0 Å apart. There, at one mean-value k-point, away from Γ, VASP relaxed 13 defect structures with PBEsol, and then, with r²SCAN+rVV10, the best at each charge that the defect held. A relaxation stops, often at its first step in the second functional, once it is predicted to gain under 4 meV more in the first or 8 meV in the second, and that gain is counted. One that runs out of steps may have up to 50 meV left. The size correction (after Kumagai and Oba) uses a static permittivity of 12.2.", "VASP then ran HSE06 on one of the defect's structures and on the perfect cell, with the atoms held. Those are the states that were stable in r²SCAN or might become so, and the hybrid hasn't tested any other charge. The valence-band top is the perfect cell's highest level, moved by r²SCAN's step from its k-point to the true top, and the gap of 1.4 eV is HSE06's by our DFT code.", "An electron that might trap itself beside it wasn't sought. Only the nearest neighbours are listed, so longer bonds may be left out."], "caution": "The crystal's structure or ground state is in some doubt; see the notes after the results.", "values": {"host_band_gap_eV": 1.38, "stable_charges": [0], "transition_levels": []}, "structure": {"cell": {"a": 4.149, "c": 20.368}, "sites": [["In", "3a", 0, 0, 0], ["Al", "3a", 0, 0, 0.4989], ["As", "3a", 0, 0, 0.1293], ["As", "3a", 0, 0, 0.6186]], "relaxed_in": "r²SCAN+rVV10", "starting_structure": "a guess, made by putting other elements into another crystal's structure, and relaxing or resizing it with learned potentials"}, "ground_state": {"method": "r²SCAN+rVV10", "program": "our DFT code", "energy_above_hull_meV_per_atom": 25, "magnetic_order": "none"}, "notes_on_the_results": {"notes": ["The defect is neutral at every Fermi level, with no level found in the gap. No positive state was found to be stable in the gap. No negative state was found to be stable in the gap.", "Counting from the valence-band top, the study from r²SCAN+rVV10's energies, in the same gap, has no level in the gap.", "At a charge of 0, it has 4 As at 2.43 to 2.49 Å, where In had 4 As at 2.59 to 2.63 Å.", "The remaining notes are on the crystal's structure and ground state.", "The crystal lies 25 meV per atom above another structure of this formula, one from Alexandria in space group I-42d.", "At its size, the gap in r²SCAN+rVV10 is typically 20 to 40% too narrow, by our tests, and can be under half the real one."]}, "run_times": {"this_property": ["Our DFT code, r²SCAN single point, 2 runs (4 atoms): 5 s (108 k-points) and 5 s (392 k-points) on 4 vCPUs (AMD EPYC).", "Our DFT code, r²SCAN single point with band energies, 3 runs (4 atoms): from 5 s (108 k-points, bands at 68 k-points) to 6 s (196 k-points, bands at 4 k-points) on 4 vCPUs (AMD EPYC), summing to 17 s.", "Our DFT code, HSE06 single point with band energies (4 atoms, 196 k-points, bands at 1 k-point): 26 s on 16 vCPUs (AMD EPYC).", "Our DFT code, r²SCAN DFPT Γ-point phonons, permittivity and Born charges with their ground state (4 atoms, 256 k-points, 1,372-point k-mesh for the density and further k-points of its own for the field's response): 38 s on 16 vCPUs (AMD EPYC).", "pydefect, finite-size charge corrections, 12 runs: 2 s each on 4 vCPUs (Intel Xeon), summing to 24 s.", "Its runs, timed or not, include those on the perfect crystal, and the semilocal search for the defect's structures."]}}